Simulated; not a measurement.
{"formula": "CaCuScTeS2", "space_group": "Cmcm", "property": "electric field gradients and quadrupole couplings", "method": {"name": "r²SCAN", "program": "dft", "known_error": "In our tests on 74 crystals, 83 quadrupole couplings of various elements lay typically 10% from the measured ones, and within 25% four times in five, though small ones can be far off."}, "notes": ["The gradients are for atoms at rest. Vzz is the tensor's principal value of largest size. A coupling is the size of eQVzz/h, for the isotope's tabulated quadrupole moment Q (Stone, IAEA, INDC(NDS)-0833, 2021).", "Spin–orbit coupling is left out, which can move the gradients at and beside Te. In our tests it moved some heavy elements' by next to nothing, and Bi's in Bi₂Se₃ by over half.", "The remaining notes are on the crystal's structure and ground state.", "r²SCAN puts Cu's and Ag's filled d levels too high, so such a compound's gap is typically 0.6 to 1.1 eV too narrow, and can close."], "structure": {"cell": {"a": 3.835, "b": 13.493, "c": 10.493}, "sites": [["Ca", "4c", 0, 0.2046, 0.25], ["Cu", "4c", 0, 0.5184, 0.25], ["Sc", "4a", 0, 0, 0], ["Te", "4c", 0, 0.892, 0.25], ["S", "8f", 0, 0.3813, 0.5752]], "relaxed_in": "r²SCAN", "starting_structure": "a calculated one from the Open Quantum Materials Database"}, "values": {"sites": {"Ca": {"Vzz_1e21_V_per_m2": -1.41, "asymmetry": 0.48, "isotope": "43Ca", "quadrupole_coupling_size_MHz": 1.39, "highest_NQR_line_MHz": 0.29}, "Cu": {"Vzz_1e21_V_per_m2": 2.97, "asymmetry": 0.34, "Vzz_axis": "along a", "isotope": "63Cu", "quadrupole_coupling_size_MHz": 15.8, "highest_NQR_line_MHz": 8.05}, "Sc": {"Vzz_1e21_V_per_m2": 1.97, "asymmetry": 0.45, "isotope": "45Sc", "quadrupole_coupling_size_MHz": 10.5, "highest_NQR_line_MHz": 2.2}, "Te": {"Vzz_1e21_V_per_m2": 10.9, "asymmetry": 0.14}, "S": {"Vzz_1e21_V_per_m2": 2.85, "asymmetry": 0.76, "isotope": "33S", "quadrupole_coupling_size_MHz": 4.79, "highest_NQR_line_MHz": 2.62}}}, "ground_state": {"method": "r²SCAN", "program": "dft", "energy_above_hull_meV_per_atom": 92, "magnetic_order": "none"}, "notes_on_the_results": {"notes": ["By Löwdin's projections, Cu's d orbitals hold 9.77 electrons, and dxy + dx²−y² − (dxz + dyz)/2 − dz² is −0.02, with z along the axis of Vzz. These counts move charge from anions to cations, so they compare only between sites with like neighbours, and to about 0.03 electron. A positive imbalance makes Vzz more positive, but uneven p orbitals, which aren't counted, often outweigh it."]}, "run_times": {"this_property": ["r²SCAN single point with electric field gradients (12 atoms, 180 k-points): 20 s on 4 vCPUs (AMD EPYC).", "r²SCAN single point (12 atoms, 180 k-points): 29 s on 4 vCPUs (AMD EPYC).", "Together these used 3.3 vCPU-minutes."]}}